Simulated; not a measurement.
{"material": "amorphous Ti₀.₈Be₀.₂O₁.₈ on 4H-SiC", "family": "amorphous insulators on GaN and silicon carbide", "design": {"channel": "4H-SiC", "host": "Ti", "guest": "Be", "share": 0.2, "nitrogen": 0}, "what": "one periodic stack of amorphous Ti₀.₈Be₀.₂O₁.₈ and 4H-SiC(0001), with two interfaces", "formula": "Be7Ti28C120H24O75Si120", "method": "Quenched from the melt with the learned potential PET-MAD, and partly relaxed in r²SCAN with the channel's inner planes held. The barriers use this stack's line-up, HSE06 edges for the channel, and dielectric-dependent PBE0 edges for the vibrating glass. The channel is two mirrored halves, whose backs are capped with hydrogen and face each other across a gap.", "check_against_measurements": {"summary": "Barriers for holes were compared with 18 photoemission values from three groups, mostly of simple oxides on GaN. A change of insulator within one group's values was 0.63 eV off, against 1.03 eV for predicting no change, but among the metal oxides alone it was hardly better than predicting no change. Barriers for electrons failed the same check (1.6 eV off, no better than no change), and oxynitrides, the interface's own dipole and the other properties are unchecked.", "properties": {"barrier for holes": {"bar": "missed, with an error in a change of 0.63 eV, where 0.5 was allowed and predicting no change gives 1.03", "least_change_taken_as_resolved": "0.65 eV"}}, "failed": {"barrier for electrons": "an error in a change of 1.63 eV, against a bar of 0.50 and 1.60 for predicting no change"}}, "known_limit": "Against 12 measured cases on GaN and SiC, ten of this method's conduction edges were within about 0.8 eV, as often high as low. MgO's was about 3 eV too low, and that of an oxide of Al and Ti 1.5 eV too high. So a change in the barrier for electrons between insulators was no better than predicting none.", "caveats": ["By our own rule, a cell is partly crystallised if its cations' strongest Bragg peak is over half a perfect crystal's. Glassy ones have 0.15 to 0.4 of it, and some lie between.", "The hybrid's gaps of these glasses can miss those of real films by about 2 eV either way. Silica's is 9.9 eV against a measured 8.9 (Afanas'ev and Stesmans, 2000), and MgO's barriers on GaN are 2.3 eV for holes and 0.1 for electrons, against a measured 1.2 and 2.8 (Supardan and colleagues, 2019)."], "quench_ps": 13.8, "partly_crystallised": false, "strongest_bragg_peak_of_the_cations": 0.249, "barriers_ev": {"electrons": -0.266, "holes": 1.921}, "r2scan_gap_at_one_k_point_ev": 1.878, "largest_force_left_ev_angstrom": 0.103, "structure_from_learned_potential": {"lattice_angstrom": [[9.228, 5.328, 0.0], [-9.228, 5.328, 0.0], [0.0, 0.0, 42.631]], "sites_fractional": [["Si", 0.9957, 0.5009, 0.6424], ["Si", 0.1634, 0.8341, 0.6431], ["Si", 0.001, 0.0018, 0.6419], ["Si", 0.1654, 0.3348, 0.6428], ["Si", 0.3281, 0.6712, 0.644], ["Si", 0.3318, 0.1663, 0.643], ["Si", 0.493, 0.4985, 0.6433], ["Si", 0.6652, 0.8378, 0.6418], ["Si", 0.5007, 0.0037, 0.6442], ["Si", 0.6657, 0.3342, 0.6432], ["Si", 0.8291, 0.6682, 0.6428], ["Si", 0.8333, 0.1689, 0.6445], ["C", 0.1617, 0.6676, 0.6279], ["C", 0.3327, 0.0003, 0.6287], ["C", 0.1675, 0.1687, 0.6277], ["C", 0.3302, 0.5038, 0.6284], ["C", 0.4973, 0.8363, 0.6284], ["C", 0.4985, 0.3335, 0.6286], ["C", 0.662, 0.667, 0.6289], ["C", 0.8347, 0.004, 0.6283], ["C", 0.6672, 0.168, 0.6287], ["C", 0.8296, 0.5016, 0.628], ["C", 0.9973, 0.8331, 0.628], ["C", 0.998, 0.334, 0.6287], ["Si", 0.1658, 0.6668, 0.5839], ["Si", 0.3335, 0.9999, 0.5841], ["Si", 0.1671, 0.1672, 0.5837], ["Si", 0.3328, 0.5009, 0.5842], ["Si", 0.4992, 0.8339, 0.5841], ["Si", 0.4996, 0.3332, 0.5841], ["Si", 0.6655, 0.6664, 0.5841], ["Si", 0.8337, 0.0013, 0.5839], ["Si", 0.6668, 0.1666, 0.5842], ["Si", 0.8326, 0.5003, 0.5838], ["Si", 0.9996, 0.8329, 0.5837], ["Si", 0.9995, 0.3332, 0.5841], ["C", 0.1667, 0.5, 0.5691], ["C", 0.3333, 0.8333, 0.5691], ["C", 0.1667, 1.0, 0.5691], ["C", 0.3333, 0.3333, 0.5691], ["C", 0.5, 0.6667, 0.5691], ["C", 0.5, 0.1667, 0.5691], ["C", 0.6667, 0.5, 0.5691], ["C", 0.8333, 0.8333, 0.5691], ["C", 0.6667, 1.0, 0.5691], ["C", 0.8333, 0.3333, 0.5691], ["C", 0.0, 0.6667, 0.5691], ["C", 0.0, 0.1667, 0.5691], ["Si", 0.1667, 0.5, 0.5247], ["Si", 0.3333, 0.8333, 0.5247], ["Si", 0.1667, 1.0, 0.5247], ["Si", 0.3333, 0.3333, 0.5247], ["Si", 0.5, 0.6667, 0.5247], ["Si", 0.5, 0.1667, 0.5247], ["Si", 0.6667, 0.5, 0.5247], ["Si", 0.8333, 0.8333, 0.5247], ["Si", 0.6667, 1.0, 0.5247], ["Si", 0.8333, 0.3333, 0.5247], ["Si", 0.0, 0.6667, 0.5247], ["Si", 0.0, 0.1667, 0.5247], ["C", 0.1667, 0.6667, 0.5099], ["C", 0.3333, 0.0, 0.5099], ["C", 0.1667, 0.1667, 0.5099], ["C", 0.3333, 0.5, 0.5099], ["C", 0.5, 0.8333, 0.5099], ["C", 0.5, 0.3333, 0.5099], ["C", 0.6667, 0.6667, 0.5099], ["C", 0.8333, 0.0, 0.5099], ["C", 0.6667, 0.1667, 0.5099], ["C", 0.8333, 0.5, 0.5099], ["C", 0.0, 0.8333, 0.5099], ["C", 0.0, 0.3333, 0.5099], ["Si", 0.1667, 0.6667, 0.4656], ["Si", 0.3333, 0.0, 0.4656], ["Si", 0.1667, 0.1667, 0.4656], ["Si", 0.3333, 0.5, 0.4656], ["Si", 0.5, 0.8333, 0.4656], ["Si", 0.5, 0.3333, 0.4656], ["Si", 0.6667, 0.6667, 0.4656], ["Si", 0.8333, 0.0, 0.4656], ["Si", 0.6667, 0.1667, 0.4656], ["Si", 0.8333, 0.5, 0.4656], ["Si", 0.0, 0.8333, 0.4656], ["Si", 0.0, 0.3333, 0.4656], ["C", 1.0, 0.5, 0.451], ["C", 0.1667, 0.8333, 0.451], ["C", 0.0, 0.0, 0.451], ["C", 0.1667, 0.3333, 0.451], ["C", 0.3333, 0.6667, 0.451], ["C", 0.3333, 0.1667, 0.451], ["C", 0.5, 0.5, 0.451], ["C", 0.6667, 0.8333, 0.451], ["C", 0.5, 1.0, 0.451], ["C", 0.6667, 0.3333, 0.451], ["C", 0.8333, 0.6667, 0.451], ["C", 0.8333, 0.1667, 0.451], ["Si", 1.0, 0.5, 0.4066], ["Si", 0.1667, 0.8333, 0.4066], ["Si", 0.0, 0.0, 0.4066], ["Si", 0.1667, 0.3333, 0.4066], ["Si", 0.3333, 0.6667, 0.4066], ["Si", 0.3333, 0.1667, 0.4066], ["Si", 0.5, 0.5, 0.4066], ["Si", 0.6667, 0.8333, 0.4066], ["Si", 0.5, 1.0, 0.4066], ["Si", 0.6667, 0.3333, 0.4066], ["Si", 0.8333, 0.6667, 0.4066], ["Si", 0.8333, 0.1667, 0.4066], ["C", 0.1667, 0.6667, 0.3918], ["C", 0.3333, 0.0, 0.3918], ["C", 0.1667, 0.1667, 0.3918], ["C", 0.3333, 0.5, 0.3918], ["C", 0.5, 0.8333, 0.3918], ["C", 0.5, 0.3333, 0.3918], ["C", 0.6667, 0.6667, 0.3918], ["C", 0.8333, 0.0, 0.3918], ["C", 0.6667, 0.1667, 0.3918], ["C", 0.8333, 0.5, 0.3918], ["C", 0.0, 0.8333, 0.3918], ["C", 0.0, 0.3333, 0.3918], ["H", 0.1667, 0.6667, 0.3667], ["H", 0.3333, 0.0, 0.3667], ["H", 0.1667, 0.1667, 0.3667], ["H", 0.3333, 0.5, 0.3667], ["H", 0.5, 0.8333, 0.3667], ["H", 0.5, 0.3333, 0.3667], ["H", 0.6667, 0.6667, 0.3667], ["H", 0.8333, 0.0, 0.3667], ["H", 0.6667, 0.1667, 0.3667], ["H", 0.8333, 0.5, 0.3667], ["H", 0.0, 0.8333, 0.3667], ["H", 0.0, 0.3333, 0.3667], ["Si", 0.0022, 0.5046, 0.0004], ["Si", 0.1701, 0.8365, 0.9997], ["Si", 0.002, 0.0079, 0.9997], ["Si", 0.1671, 0.3362, 0.9995], ["Si", 0.3336, 0.6687, 0.9989], ["Si", 0.3317, 0.1722, 0.9991], ["Si", 0.5014, 0.5062, 0.9996], ["Si", 0.6728, 0.8408, 0.9992], ["Si", 0.4999, 0.004, 0.0004], ["Si", 0.6674, 0.338, 0.0004], ["Si", 0.8349, 0.6702, 0.0003], ["Si", 0.833, 0.1684, 0.9993], ["C", 0.1695, 0.6701, 0.0151], ["C", 0.3335, 0.0051, 0.0143], ["C", 0.1671, 0.1706, 0.0152], ["C", 0.3346, 0.5037, 0.0141], ["C", 0.5015, 0.8356, 0.0134], ["C", 0.5001, 0.3379, 0.0142], ["C", 0.6682, 0.6714, 0.0145], ["C", 0.8354, 0.0044, 0.0154], ["C", 0.6677, 0.1709, 0.0144], ["C", 0.835, 0.5035, 0.015], ["C", 0.0021, 0.8381, 0.0133], ["C", 0.9999, 0.3361, 0.014], ["Si", 0.1675, 0.6672, 0.059], ["Si", 0.3331, 0.001, 0.0587], ["Si", 0.1666, 0.1672, 0.0591], ["Si", 0.3336, 0.5007, 0.0587], ["Si", 0.5002, 0.8334, 0.0585], ["Si", 0.4997, 0.334, 0.0588], ["Si", 0.6668, 0.6675, 0.0589], ["Si", 0.8338, 0.0008, 0.0591], ["Si", 0.667, 0.1675, 0.0589], ["Si", 0.8336, 0.5005, 0.0591], ["Si", 0.0004, 0.8343, 0.0585], ["Si", 0.9998, 0.3335, 0.0586], ["C", 0.1667, 0.5, 0.0737], ["C", 0.3333, 0.8333, 0.0737], ["C", 0.1667, 1.0, 0.0737], ["C", 0.3333, 0.3333, 0.0737], ["C", 0.5, 0.6667, 0.0737], ["C", 0.5, 0.1667, 0.0737], ["C", 0.6667, 0.5, 0.0737], ["C", 0.8333, 0.8333, 0.0737], ["C", 0.6667, 1.0, 0.0737], ["C", 0.8333, 0.3333, 0.0737], ["C", 0.0, 0.6667, 0.0737], ["C", 0.0, 0.1667, 0.0737], ["Si", 0.1667, 0.5, 0.1181], ["Si", 0.3333, 0.8333, 0.1181], ["Si", 0.1667, 1.0, 0.1181], ["Si", 0.3333, 0.3333, 0.1181], ["Si", 0.5, 0.6667, 0.1181], ["Si", 0.5, 0.1667, 0.1181], ["Si", 0.6667, 0.5, 0.1181], ["Si", 0.8333, 0.8333, 0.1181], ["Si", 0.6667, 1.0, 0.1181], ["Si", 0.8333, 0.3333, 0.1181], ["Si", 0.0, 0.6667, 0.1181], ["Si", 0.0, 0.1667, 0.1181], ["C", 0.1667, 0.6667, 0.1329], ["C", 0.3333, 0.0, 0.1329], ["C", 0.1667, 0.1667, 0.1329], ["C", 0.3333, 0.5, 0.1329], ["C", 0.5, 0.8333, 0.1329], ["C", 0.5, 0.3333, 0.1329], ["C", 0.6667, 0.6667, 0.1329], ["C", 0.8333, 0.0, 0.1329], ["C", 0.6667, 0.1667, 0.1329], ["C", 0.8333, 0.5, 0.1329], ["C", 0.0, 0.8333, 0.1329], ["C", 0.0, 0.3333, 0.1329], ["Si", 0.1667, 0.6667, 0.1772], ["Si", 0.3333, 0.0, 0.1772], ["Si", 0.1667, 0.1667, 0.1772], ["Si", 0.3333, 0.5, 0.1772], ["Si", 0.5, 0.8333, 0.1772], ["Si", 0.5, 0.3333, 0.1772], ["Si", 0.6667, 0.6667, 0.1772], ["Si", 0.8333, 0.0, 0.1772], ["Si", 0.6667, 0.1667, 0.1772], ["Si", 0.8333, 0.5, 0.1772], ["Si", 0.0, 0.8333, 0.1772], ["Si", 0.0, 0.3333, 0.1772], ["C", 1.0, 0.5, 0.1918], ["C", 0.1667, 0.8333, 0.1918], ["C", 0.0, 0.0, 0.1918], ["C", 0.1667, 0.3333, 0.1918], ["C", 0.3333, 0.6667, 0.1918], ["C", 0.3333, 0.1667, 0.1918], ["C", 0.5, 0.5, 0.1918], ["C", 0.6667, 0.8333, 0.1918], ["C", 0.5, 1.0, 0.1918], ["C", 0.6667, 0.3333, 0.1918], ["C", 0.8333, 0.6667, 0.1918], ["C", 0.8333, 0.1667, 0.1918], ["Si", 1.0, 0.5, 0.2362], ["Si", 0.1667, 0.8333, 0.2362], ["Si", 0.0, 0.0, 0.2362], ["Si", 0.1667, 0.3333, 0.2362], ["Si", 0.3333, 0.6667, 0.2362], ["Si", 0.3333, 0.1667, 0.2362], ["Si", 0.5, 0.5, 0.2362], ["Si", 0.6667, 0.8333, 0.2362], ["Si", 0.5, 1.0, 0.2362], ["Si", 0.6667, 0.3333, 0.2362], ["Si", 0.8333, 0.6667, 0.2362], ["Si", 0.8333, 0.1667, 0.2362], ["C", 0.1667, 0.6667, 0.251], ["C", 0.3333, 0.0, 0.251], ["C", 0.1667, 0.1667, 0.251], ["C", 0.3333, 0.5, 0.251], ["C", 0.5, 0.8333, 0.251], ["C", 0.5, 0.3333, 0.251], ["C", 0.6667, 0.6667, 0.251], ["C", 0.8333, 0.0, 0.251], ["C", 0.6667, 0.1667, 0.251], ["C", 0.8333, 0.5, 0.251], ["C", 0.0, 0.8333, 0.251], ["C", 0.0, 0.3333, 0.251], ["H", 0.1667, 0.6667, 0.2761], ["H", 0.3333, 0.0, 0.2761], ["H", 0.1667, 0.1667, 0.2761], ["H", 0.3333, 0.5, 0.2761], ["H", 0.5, 0.8333, 0.2761], ["H", 0.5, 0.3333, 0.2761], ["H", 0.6667, 0.6667, 0.2761], ["H", 0.8333, 0.0, 0.2761], ["H", 0.6667, 0.1667, 0.2761], ["H", 0.8333, 0.5, 0.2761], ["H", 0.0, 0.8333, 0.2761], ["H", 0.0, 0.3333, 0.2761], ["O", 0.4477, 0.4724, 0.8407], ["O", 0.722, 0.0491, 0.9059], ["O", 0.4678, 0.4774, 0.6811], ["Ti", 0.6047, 0.3963, 0.7615], ["O", 0.6503, 0.2775, 0.7385], ["O", 0.8202, 0.6707, 0.6814], ["O", 0.8073, 0.3165, 0.7948], ["O", 0.0022, 0.028, 0.9611], ["O", 0.3763, 0.7174, 0.7773], ["O", 0.4318, 0.9636, 0.8964], ["Ti", 0.7234, 0.39, 0.8759], ["Ti", 0.815, 0.6775, 0.7234], ["O", 0.7259, 0.5118, 0.7935], ["O", 0.1682, 0.3278, 0.681], ["Ti", 0.0706, 0.578, 0.873], ["O", 0.5159, 0.7059, 0.9007], ["Be", 0.9932, 0.8681, 0.7768], ["Ti", 0.4738, 0.1405, 0.7158], ["O", 0.3291, 0.1589, 0.682], ["O", 0.818, 0.0394, 0.7347], ["O", 0.0211, 0.7306, 0.7919], ["O", 0.985, 0.8486, 0.7364], ["Ti", 0.0288, 0.0242, 0.8769], ["O", 0.3314, 0.0455, 0.844], ["Ti", 0.477, 0.6336, 0.7578], ["Ti", 0.7512, 0.1415, 0.8161], ["O", 0.5984, 0.2275, 0.9019], ["O", 0.3296, 0.3862, 0.9109], ["O", 0.9321, 0.3196, 0.735], ["Ti", 0.5689, 0.0701, 0.9237], ["O", 0.0121, 0.5206, 0.9619], ["O", 0.058, 0.3818, 0.8528], ["Ti", 0.3186, 0.3567, 0.7078], ["O", 0.8238, 0.1536, 0.9611], ["O", 0.5141, 0.52, 0.9602], ["Ti", 0.489, 0.9348, 0.7816], ["O", 0.5716, 0.7872, 0.7333], ["O", 0.6814, 0.9564, 0.7926], ["O", 0.7398, 0.2175, 0.8553], ["Ti", 0.1443, 0.6668, 0.9379], ["O", 0.8311, 0.1734, 0.6836], ["Be", 0.2168, 0.7333, 0.6988], ["O", 0.6718, 0.8614, 0.6793], ["Ti", 0.1723, 0.886, 0.8266], ["O", 0.053, 0.5015, 0.7853], ["Ti", 0.8425, 0.0098, 0.9371], ["O", 0.2136, 0.5785, 0.9043], ["Ti", 0.1319, 0.9906, 0.7107], ["O", 0.5527, 0.2974, 0.8506], ["O", 0.313, 0.6877, 0.6812], ["Ti", 0.8371, 0.39, 0.7102], ["O", 0.8837, 0.5219, 0.8476], ["O", 0.6987, 0.8603, 0.9609], ["Be", 0.9436, 0.3336, 0.7731], ["O", 0.8423, 0.9056, 0.8983], ["O", 0.8211, 0.6564, 0.9617], ["Ti", 0.0785, 0.2533, 0.8261], ["O", 0.9379, 0.1862, 0.7901], ["O", 0.5563, 0.0899, 0.8096], ["O", 0.6708, 0.3294, 0.6817], ["O", 0.9065, 0.1057, 0.8481], ["O", 0.4507, 0.2786, 0.7909], ["Ti", 0.2607, 0.18, 0.769], ["Be", 0.7169, 0.8211, 0.804], ["Ti", 0.6708, 0.508, 0.9417], ["O", 0.6993, 0.5174, 0.9001], ["O", 0.5128, 0.0196, 0.6834], ["O", 0.1546, 0.161, 0.7314], ["O", 0.1745, 0.3374, 0.9616], ["O", 0.1671, 0.7202, 0.8445], ["O", 0.8603, 0.8857, 0.7844], ["O", 0.9774, 0.4932, 0.6806], ["Ti", 0.9076, 0.2404, 0.8822], ["O", 0.0165, 0.9991, 0.6798], ["Be", 0.5628, 0.6197, 0.8288], ["O", 0.0326, 0.8965, 0.8493], ["Be", 0.8403, 0.0155, 0.7721], ["O", 0.5292, 0.0083, 0.7416], ["O", 0.3001, 0.0258, 0.734], ["Ti", 0.8926, 0.5252, 0.8047], ["O", 0.3268, 0.4726, 0.7392], ["O", 0.3005, 0.8867, 0.7916], ["O", 0.8949, 0.3949, 0.8967], ["O", 0.6298, 0.5706, 0.7407], ["Be", 0.9052, 0.183, 0.7164], ["Ti", 0.6551, 0.8567, 0.8767], ["O", 0.6662, 0.3537, 0.9617], ["O", 0.4968, 0.0069, 0.9626], ["Ti", 0.3871, 0.2921, 0.8335], ["Ti", 0.1835, 0.6935, 0.7732], ["O", 0.8596, 0.5423, 0.7346], ["O", 0.1462, 0.0111, 0.7889], ["O", 0.5789, 0.9448, 0.8528], ["O", 0.1629, 0.0618, 0.9056], ["O", 0.0495, 0.6819, 0.9039], ["O", 0.2268, 0.2961, 0.7963], ["O", 0.6829, 0.7689, 0.8424], ["O", 0.0095, 0.1839, 0.9085], ["O", 0.3195, 0.183, 0.961], ["Ti", 0.5099, 0.0822, 0.8598], ["Ti", 0.2063, 0.2179, 0.9325], ["O", 0.3231, 0.6595, 0.9597], ["O", 0.1647, 0.8369, 0.682], ["O", 0.1759, 0.8235, 0.9615], ["O", 0.1779, 0.7051, 0.7334], ["Ti", 0.6423, 0.9523, 0.7124], ["Ti", 0.3648, 0.5648, 0.9226], ["O", 0.578, 0.6602, 0.7939], ["O", 0.185, 0.1986, 0.8511], ["O", 0.4308, 0.2934, 0.7338]]}, "structure_after_r2scan": {"lattice_angstrom": [[9.228, 5.328, 0.0], [-9.228, 5.328, 0.0], [0.0, 0.0, 42.631]], "sites_fractional": [["Si", 0.9968, 0.4977, 0.6422], ["Si", 0.1644, 0.8306, 0.6429], ["Si", 0.0017, 0.9981, 0.6422], ["Si", 0.1668, 0.3313, 0.6431], ["Si", 0.3299, 0.668, 0.6439], ["Si", 0.3327, 0.1629, 0.6429], ["Si", 0.4942, 0.495, 0.6433], ["Si", 0.6656, 0.8339, 0.6416], ["Si", 0.5017, 1.0, 0.6436], ["Si", 0.6666, 0.3309, 0.6429], ["Si", 0.8299, 0.6644, 0.6428], ["Si", 0.8337, 0.1658, 0.6444], ["C", 0.1629, 0.6646, 0.628], ["C", 0.3332, 0.9973, 0.6288], ["C", 0.1677, 0.1654, 0.6279], ["C", 0.3313, 0.5007, 0.6287], ["C", 0.4984, 0.833, 0.6282], ["C", 0.4994, 0.3307, 0.6286], ["C", 0.663, 0.6639, 0.629], ["C", 0.8355, 0.001, 0.6286], ["C", 0.6679, 0.1651, 0.6285], ["C", 0.8309, 0.4989, 0.6281], ["C", 0.998, 0.8302, 0.6282], ["C", 0.9994, 0.3313, 0.629], ["Si", 0.1658, 0.6662, 0.5839], ["Si", 0.3335, 0.9994, 0.5841], ["Si", 0.1671, 0.1665, 0.5838], ["Si", 0.3329, 0.5003, 0.5843], ["Si", 0.4993, 0.8333, 0.584], ["Si", 0.4998, 0.3327, 0.5841], ["Si", 0.6656, 0.6657, 0.5841], ["Si", 0.8341, 0.0009, 0.584], ["Si", 0.667, 0.1661, 0.5841], ["Si", 0.8328, 0.4999, 0.5838], ["Si", 0.9996, 0.8324, 0.5838], ["Si", 0.9998, 0.3326, 0.5842], ["C", 0.1667, 0.5, 0.5691], ["C", 0.3333, 0.8333, 0.5691], ["C", 0.1667, 1.0, 0.5691], ["C", 0.3333, 0.3333, 0.5691], ["C", 0.5, 0.6667, 0.5691], ["C", 0.5, 0.1667, 0.5691], ["C", 0.6667, 0.5, 0.5691], ["C", 0.8333, 0.8333, 0.5691], ["C", 0.6667, 1.0, 0.5691], ["C", 0.8333, 0.3333, 0.5691], ["C", 0.0, 0.6667, 0.5691], ["C", 0.0, 0.1667, 0.5691], ["Si", 0.1667, 0.5, 0.5247], ["Si", 0.3333, 0.8333, 0.5247], ["Si", 0.1667, 1.0, 0.5247], ["Si", 0.3333, 0.3333, 0.5247], ["Si", 0.5, 0.6667, 0.5247], ["Si", 0.5, 0.1667, 0.5247], ["Si", 0.6667, 0.5, 0.5247], ["Si", 0.8333, 0.8333, 0.5247], ["Si", 0.6667, 1.0, 0.5247], ["Si", 0.8333, 0.3333, 0.5247], ["Si", 0.0, 0.6667, 0.5247], ["Si", 0.0, 0.1667, 0.5247], ["C", 0.1667, 0.6667, 0.5099], ["C", 0.3333, 0.0, 0.5099], ["C", 0.1667, 0.1667, 0.5099], ["C", 0.3333, 0.5, 0.5099], ["C", 0.5, 0.8333, 0.5099], ["C", 0.5, 0.3333, 0.5099], ["C", 0.6667, 0.6667, 0.5099], ["C", 0.8333, 0.0, 0.5099], ["C", 0.6667, 0.1667, 0.5099], ["C", 0.8333, 0.5, 0.5099], ["C", 0.0, 0.8333, 0.5099], ["C", 0.0, 0.3333, 0.5099], ["Si", 0.1667, 0.6667, 0.4656], ["Si", 0.3333, 0.0, 0.4656], ["Si", 0.1667, 0.1667, 0.4656], ["Si", 0.3333, 0.5, 0.4656], ["Si", 0.5, 0.8333, 0.4656], ["Si", 0.5, 0.3333, 0.4656], ["Si", 0.6667, 0.6667, 0.4656], ["Si", 0.8333, 0.0, 0.4656], ["Si", 0.6667, 0.1667, 0.4656], ["Si", 0.8333, 0.5, 0.4656], ["Si", 0.0, 0.8333, 0.4656], ["Si", 0.0, 0.3333, 0.4656], ["C", 1.0, 0.5, 0.451], ["C", 0.1667, 0.8333, 0.451], ["C", 0.0, 0.0, 0.451], ["C", 0.1667, 0.3333, 0.451], ["C", 0.3333, 0.6667, 0.451], ["C", 0.3333, 0.1667, 0.451], ["C", 0.5, 0.5, 0.451], ["C", 0.6667, 0.8333, 0.451], ["C", 0.5, 1.0, 0.451], ["C", 0.6667, 0.3333, 0.451], ["C", 0.8333, 0.6667, 0.451], ["C", 0.8333, 0.1667, 0.451], ["Si", 1.0, 0.5, 0.4066], ["Si", 0.1667, 0.8333, 0.4066], ["Si", 0.0, 0.0, 0.4066], ["Si", 0.1667, 0.3333, 0.4066], ["Si", 0.3333, 0.6667, 0.4066], ["Si", 0.3333, 0.1667, 0.4066], ["Si", 0.5, 0.5, 0.4066], ["Si", 0.6667, 0.8333, 0.4066], ["Si", 0.5, 1.0, 0.4066], ["Si", 0.6667, 0.3333, 0.4066], ["Si", 0.8333, 0.6667, 0.4066], ["Si", 0.8333, 0.1667, 0.4066], ["C", 0.1667, 0.6667, 0.3918], ["C", 0.3333, 0.0, 0.3918], ["C", 0.1667, 0.1667, 0.3918], ["C", 0.3333, 0.5, 0.3918], ["C", 0.5, 0.8333, 0.3918], ["C", 0.5, 0.3333, 0.3918], ["C", 0.6667, 0.6667, 0.3918], ["C", 0.8333, 0.0, 0.3918], ["C", 0.6667, 0.1667, 0.3918], ["C", 0.8333, 0.5, 0.3918], ["C", 0.0, 0.8333, 0.3918], ["C", 0.0, 0.3333, 0.3918], ["H", 0.1667, 0.6667, 0.3667], ["H", 0.3333, 0.0, 0.3667], ["H", 0.1667, 0.1667, 0.3667], ["H", 0.3333, 0.5, 0.3667], ["H", 0.5, 0.8333, 0.3667], ["H", 0.5, 0.3333, 0.3667], ["H", 0.6667, 0.6667, 0.3667], ["H", 0.8333, 0.0, 0.3667], ["H", 0.6667, 0.1667, 0.3667], ["H", 0.8333, 0.5, 0.3667], ["H", 0.0, 0.8333, 0.3667], ["H", 0.0, 0.3333, 0.3667], ["Si", 0.0017, 0.5012, 0.0001], ["Si", 0.1693, 0.8323, 0.9995], ["Si", 0.0029, 0.0051, 0.0005], ["Si", 0.1685, 0.3343, 0.9989], ["Si", 0.3338, 0.6658, 0.9993], ["Si", 0.3316, 0.1679, 0.9999], ["Si", 0.5004, 0.5024, 0.9999], ["Si", 0.6721, 0.8362, 0.9995], ["Si", 0.4986, 0.0016, 0.0012], ["Si", 0.6665, 0.3357, 0.0008], ["Si", 0.8337, 0.6666, 0.0002], ["Si", 0.8285, 0.1623, 0.9979], ["C", 0.1687, 0.6666, 0.0151], ["C", 0.3317, 0.0009, 0.0147], ["C", 0.1674, 0.1691, 0.0153], ["C", 0.3343, 0.5011, 0.0143], ["C", 0.5018, 0.8335, 0.0135], ["C", 0.4995, 0.3349, 0.0145], ["C", 0.6676, 0.6679, 0.0145], ["C", 0.8348, 0.0017, 0.015], ["C", 0.6672, 0.1688, 0.0144], ["C", 0.8351, 0.5011, 0.0148], ["C", 0.0015, 0.8349, 0.0132], ["C", 0.9984, 0.3313, 0.0127], ["Si", 0.1673, 0.6666, 0.059], ["Si", 0.3325, 0.0, 0.059], ["Si", 0.1666, 0.1672, 0.0591], ["Si", 0.3334, 0.5001, 0.0588], ["Si", 0.5002, 0.8327, 0.0585], ["Si", 0.4995, 0.3335, 0.0589], ["Si", 0.6667, 0.6669, 0.0589], ["Si", 0.8336, 0.0005, 0.059], ["Si", 0.6673, 0.1674, 0.0589], ["Si", 0.8338, 0.5001, 0.0591], ["Si", 0.0003, 0.8335, 0.0585], ["Si", 0.9993, 0.3323, 0.0581], ["C", 0.1667, 0.5, 0.0737], ["C", 0.3333, 0.8333, 0.0737], ["C", 0.1667, 1.0, 0.0737], ["C", 0.3333, 0.3333, 0.0737], ["C", 0.5, 0.6667, 0.0737], ["C", 0.5, 0.1667, 0.0737], ["C", 0.6667, 0.5, 0.0737], ["C", 0.8333, 0.8333, 0.0737], ["C", 0.6667, 1.0, 0.0737], ["C", 0.8333, 0.3333, 0.0737], ["C", 0.0, 0.6667, 0.0737], ["C", 0.0, 0.1667, 0.0737], ["Si", 0.1667, 0.5, 0.1181], ["Si", 0.3333, 0.8333, 0.1181], ["Si", 0.1667, 1.0, 0.1181], ["Si", 0.3333, 0.3333, 0.1181], ["Si", 0.5, 0.6667, 0.1181], ["Si", 0.5, 0.1667, 0.1181], ["Si", 0.6667, 0.5, 0.1181], ["Si", 0.8333, 0.8333, 0.1181], ["Si", 0.6667, 1.0, 0.1181], ["Si", 0.8333, 0.3333, 0.1181], ["Si", 0.0, 0.6667, 0.1181], ["Si", 0.0, 0.1667, 0.1181], ["C", 0.1667, 0.6667, 0.1329], ["C", 0.3333, 0.0, 0.1329], ["C", 0.1667, 0.1667, 0.1329], ["C", 0.3333, 0.5, 0.1329], ["C", 0.5, 0.8333, 0.1329], ["C", 0.5, 0.3333, 0.1329], ["C", 0.6667, 0.6667, 0.1329], ["C", 0.8333, 0.0, 0.1329], ["C", 0.6667, 0.1667, 0.1329], ["C", 0.8333, 0.5, 0.1329], ["C", 0.0, 0.8333, 0.1329], ["C", 0.0, 0.3333, 0.1329], ["Si", 0.1667, 0.6667, 0.1772], ["Si", 0.3333, 0.0, 0.1772], ["Si", 0.1667, 0.1667, 0.1772], ["Si", 0.3333, 0.5, 0.1772], ["Si", 0.5, 0.8333, 0.1772], ["Si", 0.5, 0.3333, 0.1772], ["Si", 0.6667, 0.6667, 0.1772], ["Si", 0.8333, 0.0, 0.1772], ["Si", 0.6667, 0.1667, 0.1772], ["Si", 0.8333, 0.5, 0.1772], ["Si", 0.0, 0.8333, 0.1772], ["Si", 0.0, 0.3333, 0.1772], ["C", 1.0, 0.5, 0.1918], ["C", 0.1667, 0.8333, 0.1918], ["C", 0.0, 0.0, 0.1918], ["C", 0.1667, 0.3333, 0.1918], ["C", 0.3333, 0.6667, 0.1918], ["C", 0.3333, 0.1667, 0.1918], ["C", 0.5, 0.5, 0.1918], ["C", 0.6667, 0.8333, 0.1918], ["C", 0.5, 1.0, 0.1918], ["C", 0.6667, 0.3333, 0.1918], ["C", 0.8333, 0.6667, 0.1918], ["C", 0.8333, 0.1667, 0.1918], ["Si", 1.0, 0.5, 0.2362], ["Si", 0.1667, 0.8333, 0.2362], ["Si", 0.0, 0.0, 0.2362], ["Si", 0.1667, 0.3333, 0.2362], ["Si", 0.3333, 0.6667, 0.2362], ["Si", 0.3333, 0.1667, 0.2362], ["Si", 0.5, 0.5, 0.2362], ["Si", 0.6667, 0.8333, 0.2362], ["Si", 0.5, 1.0, 0.2362], ["Si", 0.6667, 0.3333, 0.2362], ["Si", 0.8333, 0.6667, 0.2362], ["Si", 0.8333, 0.1667, 0.2362], ["C", 0.1667, 0.6667, 0.251], ["C", 0.3333, 0.0, 0.251], ["C", 0.1667, 0.1667, 0.251], ["C", 0.3333, 0.5, 0.251], ["C", 0.5, 0.8333, 0.251], ["C", 0.5, 0.3333, 0.251], ["C", 0.6667, 0.6667, 0.251], ["C", 0.8333, 0.0, 0.251], ["C", 0.6667, 0.1667, 0.251], ["C", 0.8333, 0.5, 0.251], ["C", 0.0, 0.8333, 0.251], ["C", 0.0, 0.3333, 0.251], ["H", 0.1667, 0.6667, 0.2761], ["H", 0.3333, 0.0, 0.2761], ["H", 0.1667, 0.1667, 0.2761], ["H", 0.3333, 0.5, 0.2761], ["H", 0.5, 0.8333, 0.2761], ["H", 0.5, 0.3333, 0.2761], ["H", 0.6667, 0.6667, 0.2761], ["H", 0.8333, 0.0, 0.2761], ["H", 0.6667, 0.1667, 0.2761], ["H", 0.8333, 0.5, 0.2761], ["H", 0.0, 0.8333, 0.2761], ["H", 0.0, 0.3333, 0.2761], ["O", 0.4621, 0.4501, 0.8407], ["O", 0.7328, 0.023, 0.9042], ["O", 0.4714, 0.4703, 0.6814], ["Ti", 0.6154, 0.3741, 0.7605], ["O", 0.6506, 0.246, 0.7376], ["O", 0.8221, 0.6621, 0.6817], ["O", 0.8039, 0.2986, 0.7922], ["O", 0.0076, 0.0254, 0.9618], ["O", 0.3744, 0.6888, 0.7762], ["O", 0.452, 0.94, 0.9022], ["Ti", 0.7266, 0.3636, 0.8761], ["Ti", 0.8164, 0.6573, 0.7235], ["O", 0.727, 0.4912, 0.794], ["O", 0.1725, 0.3204, 0.6815], ["Ti", 0.0735, 0.5495, 0.8744], ["O", 0.5211, 0.6763, 0.9029], ["Be", 0.9993, 0.8501, 0.7775], ["Ti", 0.4733, 0.1229, 0.7149], ["O", 0.3308, 0.1549, 0.6821], ["O", 0.8192, 0.0233, 0.7348], ["O", 0.0226, 0.7099, 0.7919], ["O", 0.9857, 0.8286, 0.7366], ["Ti", 0.0356, 0.9962, 0.8766], ["O", 0.336, 0.9944, 0.8479], ["Ti", 0.4839, 0.6094, 0.7579], ["Ti", 0.7446, 0.1275, 0.8132], ["O", 0.6187, 0.2043, 0.9037], ["O", 0.3312, 0.3652, 0.9109], ["O", 0.9374, 0.3041, 0.7351], ["Ti", 0.5966, 0.0581, 0.928], ["O", 0.0129, 0.5148, 0.9615], ["O", 0.0651, 0.3503, 0.8522], ["Ti", 0.3236, 0.3399, 0.7068], ["O", 0.8036, 0.1332, 0.9595], ["O", 0.5108, 0.5129, 0.9603], ["Ti", 0.4877, 0.9031, 0.7811], ["O", 0.5801, 0.7679, 0.7344], ["O", 0.6844, 0.9356, 0.793], ["O", 0.7445, 0.1838, 0.8543], ["Ti", 0.1505, 0.6593, 0.9383], ["O", 0.833, 0.1723, 0.6839], ["Be", 0.2165, 0.7238, 0.6984], ["O", 0.6719, 0.8523, 0.6793], ["Ti", 0.1777, 0.8518, 0.8277], ["O", 0.0524, 0.4802, 0.7856], ["Ti", 0.8465, 0.9872, 0.9362], ["O", 0.2149, 0.5557, 0.9055], ["Ti", 0.1284, 0.9738, 0.7106], ["O", 0.5508, 0.2603, 0.8527], ["O", 0.317, 0.6837, 0.6812], ["Ti", 0.839, 0.3677, 0.7083], ["O", 0.8834, 0.493, 0.8476], ["O", 0.6987, 0.8484, 0.961], ["Be", 0.9471, 0.3146, 0.7728], ["O", 0.8496, 0.8788, 0.9003], ["O", 0.8185, 0.6509, 0.9614], ["Ti", 0.0846, 0.2218, 0.8259], ["O", 0.9386, 0.166, 0.7906], ["O", 0.5536, 0.0631, 0.8079], ["O", 0.674, 0.3237, 0.6814], ["O", 0.9252, 0.0736, 0.8502], ["O", 0.459, 0.2561, 0.7907], ["Ti", 0.2683, 0.1576, 0.7689], ["Be", 0.7224, 0.8032, 0.8045], ["Ti", 0.6703, 0.5032, 0.9412], ["O", 0.7028, 0.4914, 0.8999], ["O", 0.5125, 0.0114, 0.6829], ["O", 0.1599, 0.1443, 0.7321], ["O", 0.184, 0.3384, 0.9607], ["O", 0.1659, 0.6834, 0.8433], ["O", 0.8666, 0.8691, 0.7851], ["O", 0.9802, 0.4873, 0.6808], ["Ti", 0.9152, 0.2121, 0.8811], ["O", 0.0157, 0.9915, 0.6804], ["Be", 0.5748, 0.5978, 0.8288], ["O", 0.0388, 0.8658, 0.8505], ["Be", 0.844, 0.9977, 0.7725], ["O", 0.5212, 0.9768, 0.7414], ["O", 0.3001, 0.0079, 0.7336], ["Ti", 0.8962, 0.5093, 0.8048], ["O", 0.3326, 0.4499, 0.7398], ["O", 0.3004, 0.8583, 0.7917], ["O", 0.9042, 0.3702, 0.8953], ["O", 0.6327, 0.5507, 0.7414], ["Be", 0.9059, 0.1675, 0.7165], ["Ti", 0.6562, 0.8254, 0.8781], ["O", 0.6643, 0.3529, 0.962], ["O", 0.4932, 0.0073, 0.9636], ["Ti", 0.3974, 0.2696, 0.8334], ["Ti", 0.1843, 0.6685, 0.7722], ["O", 0.8488, 0.5133, 0.7349], ["O", 0.1531, 0.9911, 0.7893], ["O", 0.5679, 0.904, 0.8545], ["O", 0.1671, 0.0438, 0.9069], ["O", 0.0549, 0.6629, 0.9029], ["O", 0.2334, 0.2741, 0.7964], ["O", 0.6917, 0.746, 0.8433], ["O", 0.0127, 0.1648, 0.9101], ["O", 0.3194, 0.1734, 0.9618], ["Ti", 0.5134, 0.0433, 0.8644], ["Ti", 0.2045, 0.1992, 0.9332], ["O", 0.324, 0.6532, 0.96], ["O", 0.1648, 0.8293, 0.6821], ["O", 0.1745, 0.8148, 0.9614], ["O", 0.1727, 0.6855, 0.7327], ["Ti", 0.6409, 0.9316, 0.7136], ["Ti", 0.3619, 0.5381, 0.9252], ["O", 0.5835, 0.6437, 0.7946], ["O", 0.1991, 0.1698, 0.8506], ["O", 0.4403, 0.2774, 0.7336]]}, "definitions": "The barrier for holes is the channel's valence edge less the insulator's, and that for electrons is the insulator's conduction edge less the channel's. By our own rule, the glass's valence edge passes over one filled level for every 20 anions, which in oxides usually puts it 0.2 to 0.7 eV under the highest, and with nitrogen can put it further. Its conduction edge passes over up to as many empty levels that are spread over fewer than ten atoms.", "run_times": ["r²SCAN and HSE06 on the channel's crystal (8 atoms): 8 s on 16 vCPUs (Intel Xeon).", "melt, quench and vibrations of the glass with PET-MAD, 6 runs (112 atoms): 3,502 to 3,728 s each on 4 vCPUs (AMD EPYC).", "r²SCAN relaxation of the glass in the DFT code, 6 runs (112 atoms): 191 to 747 s each on 16 vCPUs (AMD EPYC).", "levels of the glass in the DFT code, once with HSE06 and twice with dielectric-dependent PBE0, 6 runs (112 atoms): 295 to 376 s each on 16 vCPUs (AMD EPYC).", "melt and quench of the insulator on the channel with PET-MAD, 10 runs (278 atoms): 843 to 2,107 s each on 16 vCPUs (AMD EPYC, Intel Xeon).", "r²SCAN relaxation of the stack in the DFT code, 10 runs (374 atoms): 206 to 611 s each on 16 vCPUs (AMD EPYC, Intel Xeon)."]}